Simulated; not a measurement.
{"solid": "Zr3Si", "about": "A crystal that was calculated as a possible film or rival in conductors' atomic layer deposition. It may be unstable, or no solid at these temperatures. It was relaxed from a database's structure, with no shaking. No other forms were searched, so this needn't be the lowest or the usual one.", "method": "Plane-wave PAW DFT, with no Hubbard U or spin–orbit coupling. rev-vdW-DF2 made the structures, and the other functionals are single points on those. Each energy had a search for lower electronic states, and is extrapolated to no smearing. optB88-vdW is close kin to rev-vdW-DF2, so their agreement shows little, and RPBE has no dispersion, which leaves layered and molecular crystals strained or unbound. Every functional's thermal terms come from rev-vdW-DF2's harmonic phonons (by phonopy), at a fixed volume, with no electronic, magnetic or configurational entropy. Melting, sublimation and other changes of phase are ignored.", "lab_check": "Against 26 measured enthalpies of formation of silicides and aluminides, the mean absolute error was 0.032 eV an atom (5.9% of the mean size) in rev-vdW-DF2, 0.046 (8.6%) in r²SCAN+rVV10, 0.049 (9.1%) in optB88-vdW and 0.026 (4.8%) in RPBE. In rev-vdW-DF2, 226 differences between them of over 0.1 eV an atom (0.29 on average) were 15% off, and 100% had the right sign. So rev-vdW-DF2 met our pass mark (0.07 eV an atom and 15%, with differences under 50% off and 85% right in sign). Other solids weren't checked.", "formation_in_eV_an_atom": {"from": "solid Zr and solid Si", "static_energy": {"rev-vdW-DF2": -0.572, "r²SCAN+rVV10": -0.618, "optB88-vdW": -0.541, "RPBE": -0.565}, "agreement_on_that": "The methods agree on the sign, and range over 0.08 eV an atom, or 13% of their mean.", "enthalpy_at_298_K": {"rev-vdW-DF2": -0.572, "r²SCAN+rVV10": -0.619, "optB88-vdW": -0.542, "RPBE": -0.566}, "free_energy_at_200_°C": {"rev-vdW-DF2": -0.56, "r²SCAN+rVV10": -0.607, "optB88-vdW": -0.53, "RPBE": -0.554}, "free_energy_at_300_°C": {"rev-vdW-DF2": -0.558, "r²SCAN+rVV10": -0.605, "optB88-vdW": -0.528, "RPBE": -0.552}, "free_energy_at_400_°C": {"rev-vdW-DF2": -0.556, "r²SCAN+rVV10": -0.602, "optB88-vdW": -0.525, "RPBE": -0.549}}, "in_rev-vdW-DF2": {"space_group": "P4_2/n (86)", "volume_in_Å³_an_atom": 20.36, "shortest_distances_in_Å": {"Si–Zr": 2.746, "Zr–Zr": 2.964}, "structure": {"cell": {"a_Å": 10.974, "b_Å": 10.974, "c_Å": 5.409, "alpha": 90.0, "beta": 90.0, "gamma": 90.0}, "fractional_positions": "Zr 0.4178 0.1072 0.5321; Zr 0.5822 0.8928 0.5321; Zr 0.3928 0.9178 0.0321; Zr 0.6072 0.0822 0.0321; Zr 0.0822 0.3928 0.9679; Zr 0.9178 0.6072 0.9679; Zr 0.1072 0.5822 0.4679; Zr 0.8928 0.4178 0.4679; Zr 0.3614 0.4737 0.7225; Zr 0.6386 0.5263 0.7225; Zr 0.0263 0.8614 0.2225; Zr 0.9737 0.1386 0.2225; Zr 0.1386 0.0263 0.7775; Zr 0.8614 0.9737 0.7775; Zr 0.4737 0.6386 0.2775; Zr 0.5263 0.3614 0.2775; Zr 0.3201 0.2162 0.0080; Zr 0.6799 0.7838 0.0080; Zr 0.2838 0.8201 0.5080; Zr 0.7162 0.1799 0.5080; Zr 0.1799 0.2838 0.4920; Zr 0.8201 0.7162 0.4920; Zr 0.2162 0.6799 0.9920; Zr 0.7838 0.3201 0.9920; Si 0.2947 0.4587 0.2136; Si 0.7053 0.5413 0.2136; Si 0.0413 0.7947 0.7136; Si 0.9587 0.2053 0.7136; Si 0.2053 0.0413 0.2864; Si 0.7947 0.9587 0.2864; Si 0.4587 0.7053 0.7864; Si 0.5413 0.2947 0.7864"}, "phonons": {"atoms_in_the_supercell": 64, "highest_in_cm⁻¹_with_no_LO–TO_splitting": 336, "zero_point_energy_in_eV_an_atom": 0.034, "entropy_at_298_K_in_J/K_a_mole_of_formula_units": 127.8}}, "run_times": ["rev-vdW-DF2 relaxation of a crystal (32 atoms): 69 s on 16 vCPUs (Intel Xeon).", "rev-vdW-DF2 single point, with a search for lower electronic states (32 atoms): 87 s on 16 vCPUs (AMD EPYC).", "r²SCAN+rVV10 single point, with a search for lower electronic states (32 atoms): 278 s on 16 vCPUs (AMD EPYC).", "optB88-vdW single point, with a search for lower electronic states (32 atoms): 120 s on 16 vCPUs (Intel Xeon).", "RPBE single point, with a search for lower electronic states (32 atoms): 124 s on 16 vCPUs (Intel Xeon).", "rev-vdW-DF2 forces for phonopy's finite displacements, in the DFT code (64 atoms): 828 s on 16 vCPUs (Intel Xeon)."]}